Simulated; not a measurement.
{"formula": "TlSrFe2Br8", "space_group": "P1", "property": "refractive index and optical absorption", "method": {"name": "r²SCAN+U+rVV10 by independent particles, moved to HSE06's gap, without excitons, local fields, phonons or spin–orbit coupling", "program": "dft", "known_error": "We have no test on magnets, and in our tests on 54 other crystals with direct gaps over 1.2 eV, it missed the refractive index measured below the gap by 3% on average."}, "notes": ["In a magnet one shift for all transitions is crude, and those within an ion's own shell, which colour many such crystals, are missing. If p, d or f levels of Tl form a band edge, spin–orbit coupling mixes them, which can brighten a weak or forbidden transition, though not one that parity forbids.", "The onsets share the error of HSE06's gap. In our tests on 44 magnetic insulators of 3d metals, HSE06 missed the measured gap, mostly an edge of absorption, by 0.7 eV on average, and was usually too wide.", "Coordinates of k are in the reciprocal axes of the conventional cell.", "The remaining notes are on the crystal's structure and ground state.", "In our tests on five chlorides and bromides, the gap in r²SCAN with a U was up to 1.5 eV too narrow.", "r²SCAN+U+rVV10 can choose the wrong magnetic order, or give one to a crystal that really has none.", "With a U, an order of the d orbitals can distort a crystal far more than it really does."], "caution": "The crystal's structure or ground state is in some doubt; see the notes after the results.", "values": {"refractive_index_at_long_wavelengths": 1.92, "electronic_permittivity": 3.69, "refractive_index_at_589_nm": 2.06, "refractive_index_at_589_nm_by_polarisation": {"at 24° from a": 2.01, "at 51° from b": 2.03, "perpendicular to the ab plane": 2.13}, "birefringence_at_long_wavelengths": 0.047, "birefringence_at_589_nm": 0.118, "abbe_number": null, "onset_of_direct_absorption_at_1_per_μm_eV": 2.24, "onset_above_band_gap_eV": 0.75, "onset_of_direct_absorption_at_10_per_μm_eV": 3.24, "direct_absorption_at_589_nm_per_μm": 0, "efficiency_of_an_ideal_solar_cell_0.5_μm_thick_by_direct_absorption_percent": 10.2}, "structure": {"cell": {"a": 6.625, "b": 6.789, "c": 10.042, "alpha": 89.93, "beta": 89.09, "gamma": 63.17}, "sites": [["Tl", "1a", 0, 0, 0], ["Sr", "1a", 0.8631, 0.1139, 0.4334], ["Fe", "1a", 0.1559, 0.4702, 0.7086], ["Fe", "1a", 0.596, 0.7385, 0.1705], ["Br", "1a", 0.1674, 0.806, 0.6551], ["Br", "1a", 0.1724, 0.439, 0.9384], ["Br", "1a", 0.2661, 0.0621, 0.2715], ["Br", "1a", 0.4624, 0.1555, 0.6149], ["Br", "1a", 0.5471, 0.8321, 0.9387], ["Br", "1a", 0.5905, 0.3821, 0.2071], ["Br", "1a", 0.8138, 0.4866, 0.6288], ["Br", "1a", 0.9416, 0.7091, 0.2766]], "relaxed_in": "r²SCAN+U+rVV10 (U = 2.5 eV on Fe)", "starting_structure": "a calculated one from the Alexandria database"}, "ground_state": {"method": "r²SCAN+U+rVV10", "program": "dft", "energy_above_hull_meV_per_atom": 85, "magnetic_order": "ferrimagnetic"}, "notes_on_the_results": {"notes": ["Every transition is moved up by 0.67 eV, which makes the least direct gap 2.21 eV, as in HSE06. The band gap in HSE06 is 1.49 eV, and without a phonon or the flip of a spin nothing is absorbed between the two.", "The transition across r²SCAN+U+rVV10's least direct gap, at a point near k = (0.42, 0.5, 0.15), is forbidden or nearly so: its Kane energy 2|p|²/m is under 0.01 eV. No transition at that point up to 3.0 eV higher has a mean Kane energy of 1 eV.", "The polarisations' onsets lie close together: their spread, from where one reaches 1 per μm to where all do, is 0.08 eV.", "Up to 9 eV, the mean ε₂, smoothed by 0.1 eV, has 5 peaks, of which the lowest in energy and the most prominent are 0.55 at 2.6 eV, 1.6 at 3.5 eV, 4.4 at 6.4 eV and 3.2 at 7.6 eV.", "The mean index rises by 0.0821 from 656 to 486 nm, for an Abbe number of 12.9, which doesn't count, since the crystal absorbs at or near those wavelengths.", "Sunlight (AM1.5G) offers 29.5 mA/cm² above the band gap of 1.49 eV, of which a film 500 nm thick on a mirror, with no reflection at its front, absorbs 9.6 by direct transitions. With only the radiative loss of a perfect absorber with that gap, a film's efficiency would be 10.2%.", "The remaining notes are on the crystal's structure and ground state.", "The crystal's relaxation moved far from the starting structure.", "The crystal's relaxation began in space group P-3 with 12 atoms in the primitive cell, and didn't keep that symmetry.", "The crystal's strongest bonds, judged by their lengths, formed layers before its relaxation, and now form a three-dimensional network."]}, "run_times": {"this_property": ["HSE06 single point with band energies (12 atoms, 18 k-points, bands at 9 k-points, spin-polarised): 1.7 min on 16 vCPUs (Intel Xeon).", "r²SCAN+U+rVV10 single point with independent-particle optics (12 atoms, 108 k-points, 141 bands, k·p interpolation between the k-points, spin-polarised): 3.1 min on 16 vCPUs (Intel Xeon).", "r²SCAN+U+rVV10 single point with independent-particle optics (12 atoms, 108 k-points, 1 k-point for the optics, 40 empty bands, spin-polarised): 3.2 min on 16 vCPUs (Intel Xeon).", "Together these used 2.2 vCPU-hours."]}}